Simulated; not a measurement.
{"formula": "Sn(IO3)4", "space_group": "P-1", "property": "point defect", "of": {"defect": "C on O's site", "site": ["O", "2i", 0.2143, 0.0563, 0.2]}, "method": {"name": "r²SCAN+rVV10 supercell at one k-point, searched from several starting structures in PBEsol, corrected for its size, and set against HSE06's band edges", "program": "VASP 6.6.1, with our DFT code for the band edges and the permittivity, and pydefect 0.10.1 for the correction", "known_error": "Twenty-four acceptors' levels were 0.26 eV from measured ones on average, and mostly too deep; formation energies were 0.5 eV off for Schottky and Frenkel pairs, nearly all in halides, and a like calculation of neutral oxygen vacancies was 0.8 eV off."}, "notes": ["The remaining notes are on the crystal's structure and ground state.", "The gap in r²SCAN+rVV10 is typically 20 to 30% too narrow, by our tests."], "caution": "Some of these results are doubtful; see the notes after them.", "values": {"stable_charges": null, "transition_levels": null, "formation_energy_with_fermi_level_at_valence_band_top_eV": null, "formation_energy_with_fermi_level_in_mid_gap_eV": null}, "structure": {"cell": {"a": 5.054, "b": 6.196, "c": 8.338, "alpha": 88.43, "beta": 88.81, "gamma": 89.26}, "sites": [["Sn", "1a", 0, 0, 0], ["I", "2i", 0.0142, 0.2946, 0.6544], ["I", "2i", 0.4969, 0.2293, 0.2598], ["O", "2i", 0.1435, 0.2515, 0.8605], ["O", "2i", 0.1585, 0.563, 0.6209], ["O", "2i", 0.2143, 0.0563, 0.2], ["O", "2i", 0.2672, 0.1377, 0.5533], ["O", "2i", 0.3057, 0.7996, 0.9261], ["O", "2i", 0.3479, 0.4818, 0.2094]], "relaxed_in": "r²SCAN+rVV10", "starting_structure": "a measured one from the Crystallography Open Database"}, "ground_state": {"method": "r²SCAN+rVV10", "program": "our DFT code", "energy_above_hull_meV_per_atom": 4, "magnetic_order": "none"}, "notes_on_the_results": {"notes": ["Charges from +4 to −2 were calculated, in a supercell of 68 atoms whose images lie 10.3 Å apart. There, at one mean-value k-point, away from Γ, VASP relaxed 25 defect structures with PBEsol, and then, with r²SCAN+rVV10, the best at each charge that the defect held. A relaxation stops, often at its first step in the second functional, once it is predicted to gain under 4 meV more in the first or 8 meV in the second, and that gain is counted. One that runs out of steps may have up to 50 meV left. The size correction (after Kumagai and Oba) uses a static permittivity of 8.3 to 13.5 by axis. Of three sites it is on the one that is lowest at a charge of −2, by 0.53 and 0.74 eV in PBEsol. Its other charges were started only there, and on another site its levels may differ. Of the six sites that O has, only three were calculated.", "The band edges are HSE06's, by our DFT code, 4.2 eV apart. Aligned by the mean electrostatic potential, HSE06's valence-band top lies 0.60 eV below r²SCAN+rVV10's, and its conduction-band bottom 0.29 eV above r²SCAN+rVV10's, whose gap is 3.32 eV with the supercell's settings. These values leave out spin–orbit coupling, which narrows the ground state's gap by 0.04 eV. Unless it is said below, a deep level stays put while those edges move, so its depth changes by that edge's shift.", "The defect's levels aren't settled, since at a charge of +4 and 0 the whole cell rearranged. Started from the same rearrangement, the perfect supercell gains nothing that matters in PBEsol, so the rearrangement is the defect's own, and reaches too far for this cell.", "The study goes on without counting those runs of the defect, so none of the numbers below is settled. That leaves no calculated state at a charge of +4, though one there may be stable. It may lie far lower, so any formation energy below may be far too high, and any charge beyond those that were calculated is a guess. As the Fermi level rises through the gap, the defect's charge goes from +3 to +2, then −1, then −2. (+3/+2) lies 0.94 eV above the valence-band top and 3.27 eV below the conduction-band bottom. (+2/−1) lies 2.39 eV above the valence-band top and 1.82 eV below the conduction-band bottom. It takes more than one electron at once (negative U), and there the charge +1 lies 0.26 eV higher and 0 lies 1.30 eV higher. (−1/−2) lies 3.08 eV above the valence-band top and 1.13 eV below the conduction-band bottom.", "At a charge of −2, it has 1 O at 1.26 Å and 1 Sn at 2.21 Å, where O had 1 I at 1.88 Å and 1 Sn at 2.05 Å (of which 1 I is now 2.22 Å away), and lies 0.7 Å off the site, and one O atom has moved 2.4 Å off its site. At a charge of −1, with one unpaired electron and 52% of the atoms' spin on one C and one O, it has 1 O at 1.27 Å and 1 Sn at 2.19 Å, where O had 1 I at 1.88 Å and 1 Sn at 2.05 Å (of which 1 I is now 2.16 Å away), and lies 0.7 Å off the site, and one O atom has moved 2.4 Å off its site. At a charge of +2, it has 2 O at 1.22 to 1.32 Å and 1 Sn at 2.18 Å, where O had 1 I at 1.88 Å and 1 Sn at 2.05 Å (of which 1 I is now 3.46 Å away), and lies 2.3 Å off the site, and one O atom has moved 1.4 Å towards the defect's site. At a charge of +3, with one unpaired electron and 79% of the atoms' spin on one I and two O, it has 2 O at 1.22 to 1.31 Å and 1 Sn at 2.18 Å, where O had 1 I at 1.88 Å and 1 Sn at 2.05 Å (of which 1 I is now 3.74 Å away), and lies 2.4 Å off the site, and one O atom has moved 1.6 Å towards the defect's site.", "Formation energy, not settled: 8.05 eV with the Fermi level in mid-gap (2.90 eV at the valence-band top and 5.68 eV at the conduction-band bottom), with chemical potentials, counted from the elements at 0 K, of −4.15 eV for C and 0.00 eV for O, in equilibrium with solid I₂O₅ from the Materials Project and solid CO₂ from the Materials Project. By these energies the crystal can't form from I₂ and O₂ at 1000 K and 1 bar (−1.06 eV for I and −1.10 eV for O), so, of the growths that its competing phases allow, the one that needs the least of those gases is taken, whether or not it is the best. These energies put the crystal 4 meV per atom above its competing phases of other formulas, which is within the functional's error, so it is taken as level with them, which narrows the chemical potentials' range or fixes them.", "At a charge of +1 the defect can capture a hole from the valence-band top, which frees 2.66 eV. Its luminescence isn't settled, since its levels aren't, so these numbers are only for information. The atoms then move, by 7.2 amu^½ Å in mass-weighted distance, and give 1.32 eV to phonons, so the emission peaks at 1.33 eV. Of that relaxation, 0.29 eV is the correction for the cell's size, mostly for the ions' polarisation beyond it. The motion and its forces are only those within the cell. By the forces that set off that motion, the phonons' mean energy is 40 meV, and so the Huang–Rhys factor is 33. That makes the band 0.54 eV wide at half its height in the cold, and 0.67 eV at 300 K. The two states' parabolas cross 0.34 eV up, which is the classical barrier to capture without light. Any error in HSE06's gap passes into these energies. This capture is at the level (+2/+1), 2.66 eV above the valence-band top and 1.55 eV below the conduction-band bottom. That isn't among the levels above, since the state at a charge of +1 misses being stable by 0.26 eV where it comes nearest. In that state, with one unpaired electron and 50% of the atoms' spin on one I, it has 2 O at 1.21 to 1.33 Å and 1 Sn at 2.19 Å, where O had 1 I at 1.88 Å and 1 Sn at 2.05 Å (of which 1 I is now 3.48 Å away), and lies 2.2 Å off the site, and one O atom has moved 1.4 Å towards the defect's site.", "At a charge of +4, +3 and 0 at least one starting structure didn't settle, or rearranged the whole cell, and is left out.", "These further numbers aren't settled. States at a charge of +4 and 0 aren't counted, since the whole cell rearranged. If they are counted, then by r²SCAN+rVV10's own states, at +4, +3, +2, +1, 0, −1 and −2, (+4/+2) lies 1.67 eV above the valence-band top, and the uncounted state at a charge of 0 misses being stable by 0.40 eV.", "At a charge of +2 and +3 it has moved so far that it is really an interstitial beside a vacancy. Only the nearest neighbours are listed, so longer bonds may be left out."]}, "run_times": {"this_property": ["Our DFT code, r²SCAN single point (17 atoms, 36 k-points): 15 s on 4 vCPUs (AMD EPYC).", "Our DFT code, r²SCAN single point (17 atoms, 144 k-points): 12 s on 16 vCPUs (AMD EPYC).", "Our DFT code, r²SCAN single point with band energies, 3 runs (17 atoms, 36 k-points): from 8 s (bands at 30 k-points) to 17 s (bands at 131 k-points) on 16 vCPUs (AMD EPYC), summing to 35 s.", "Our DFT code, HSE06 single point with band energies (17 atoms, 24 k-points, bands at 5 k-points): 77 s on 16 vCPUs (AMD EPYC).", "Our DFT code, r²SCAN single point with band energies (17 atoms, 72 k-points, bands at 4 k-points): 8 s on 16 vCPUs (AMD EPYC).", "Our DFT code, r²SCAN DFPT Γ-point phonons, permittivity and Born charges with their ground state (17 atoms, 36 k-points, further k-points of its own for the field's response): 36 s on 16 vCPUs (AMD EPYC).", "pydefect, finite-size charge corrections, 31 runs: 2 to 3 s each on 4 vCPUs, summing to 70 s.", "Its runs, timed or not, include those on the perfect crystal, and any on an element, but not those behind its hull of competing phases."]}}